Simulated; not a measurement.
{"formula": "Cu2CoF9", "space_group": "C2/m", "property": "lattice thermal conductivity", "of": {"temperature_K": 300}, "method": {"name": "harmonic phonons by finite displacements in r²SCAN+U", "program": "Our DFT code for the forces and phonopy 4.13 for the interpolation, with our own scripts for the force constants and sums", "known_error": "In our tests of r²SCAN, 11 of 136 crystals with a measured structure had an imaginary mode, and in 7 crystals whose lowest mode was at 20i to 73i cm⁻¹, VASP's lay within 9 cm⁻¹ of it."}, "notes": ["Wavevectors q are in the reciprocal axes of the conventional cell.", "The remaining notes are on the crystal's structure and ground state.", "r²SCAN+U can choose the wrong magnetic order, or give one to a crystal that really has none.", "With a U, an order of the d orbitals can distort a crystal far more than it really does."], "caution": "Some of these results are doubtful; see the notes after them.", "structure": {"cell": {"a": 9.177, "b": 5.326, "c": 6.467, "beta": 90.49}, "sites": [["Cu", "4i", 0.334, 0, 0.6647], ["Co", "2a", 0, 0, 0], ["F", "2d", 0, 0.5, 0.5], ["F", "4f", 0.25, 0.25, 0.5], ["F", "4i", 0.1714, 0, 0.8357], ["F", "8j", 0.08, 0.2518, 0.1676]], "relaxed_in": "r²SCAN+U (U = 2.3 eV on Co)", "starting_structure": "a calculated one, made by putting other elements into a structure from the Materials Project or the Crystallography Open Database and relaxing it with the learned potential PET-OMat"}, "values": {"conductivity_W_per_m_K": null}, "ground_state": {"method": "r²SCAN+U", "program": "our DFT code", "energy_above_hull_meV_per_atom": 36, "magnetic_order": "antiferromagnetic"}, "notes_on_the_results": {"notes": ["No conductivity was calculated, since the Boltzmann equation needs every phonon to be real.", "There are imaginary modes at 5 of the 6 wavevectors that were calculated. The lowest calculated mode is 220i cm⁻¹ at the zone-boundary point q = (1, 0, 0). It has 100% of its kinetic energy on F. F moves furthest. So the crystal would distort at 0 K, unless zero-point motion prevents it. Heat can make such a structure stable, which harmonic phonons can't show.", "Its d or f orbitals are ordered, and how its modes split depends on which of their states the search found.", "The remaining notes are on the crystal's structure and ground state.", "The crystal's structure is within 0.1 Å of space group P-3m1.", "The crystal's relaxation began in space group P-3m1 with 12 atoms in the primitive cell, and didn't keep that symmetry.", "The crystal has moments on Cu, which has no U, and in our tests on such compounds the gap in r²SCAN+U was typically a third of HSE06's."]}, "run_times": {"this_property": ["Our DFT code, r²SCAN+U single point, 103 runs (spin-polarised): from 21 s (24 atoms, 72 k-points) to 1.8 min (48 atoms, 36 k-points) on 16 vCPUs (AMD EPYC), summing to 1.7 h.", "Our DFT code, PBEsol+U single point, 4 runs (24 atoms, spin-polarised): from 11 s (16 k-points, light settings) to 15 s (32 k-points) on 4 vCPUs (AMD EPYC), summing to 51 s.", "Our DFT code, PBEsol+U single point (24 atoms, 128 k-points, spin-polarised): 24 s on 16 vCPUs (AMD EPYC).", "Our DFT code, PBEsol+U search for the lowest filling of the orbitals, 2 runs (24 atoms, 9 k-points, spin-polarised, light settings): 7 to 57 s each on 4 vCPUs (AMD EPYC).", "Our DFT code, PBEsol+U relaxation, 2 runs (24 atoms, spin-polarised): 21 s (120 k-points, 2 steps) and 32 s (64 k-points, 7 steps) on 16 vCPUs (AMD EPYC).", "Our DFT code, PBEsol+U single point with band energies, 2 runs (24 atoms, 120 k-points, spin-polarised): 19 s (bands at 12 k-points) and 44 s (bands at 127 k-points) on 16 vCPUs (AMD EPYC).", "Our DFT code, PBEsol+U DFPT permittivity and Born charges with their ground state (24 atoms, 120 k-points, further k-points of its own for the field's response, spin-polarised): 4.0 min on 16 vCPUs (AMD EPYC).", "phonopy, phonon spectrum and thermal properties from given force constants (12 atoms): 4 s on 4 vCPUs (AMD EPYC).", "phonopy, phonon density of states from given force constants (12 atoms): 3 s on 4 vCPUs (AMD EPYC).", "Together these used 29 vCPU-hours."]}}